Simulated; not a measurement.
{"formula": "Hf2Cu3Ag", "space_group": "P4mm", "property": "plasma frequency and Fermi velocity", "method": {"name": "r²SCAN", "program": "The DFT code and BoltzTraP2 26.3.1", "known_error": "In our tests on 28 metals, its plasma frequencies missed the measured ones by 13% in the median and were mostly too high, most of all in the magnets Fe and FeSn, at 1.7 and 2.6 times the measured."}, "notes": ["BoltzTraP2 interpolated the bands from 528 irreducible k-points. The sums over the Fermi surface are at 300 K, without spin–orbit coupling. The plasma frequency is Drude's, unscreened. All electrons are taken to have one mean free path λ, which isn't calculated. Correlations that make electrons heavier are left out.", "These are the figures of the magnetic order that is given, and can change much with that order."], "caution": "The crystal's structure or ground state is in some doubt; see the notes after the results.", "values": {"plasma_frequency_eV": 3.05, "rms_fermi_velocity_1e5_m_per_s": 3.93, "resistivity_times_mean_free_path_1e-16_ohm_m2": 22.7, "lowest_plasma_frequency_eV": 2.45, "highest_plasma_frequency_eV": 3.31, "resistivity_times_mean_free_path_along_best_axis_1e-16_ohm_m2": 18.7, "resistivity_times_mean_free_path_along_worst_axis_1e-16_ohm_m2": 39.6, "spin_polarisation_of_current_percent": -6}, "structure": {"cell": {"a": 3.314, "c": 8.618}, "sites": [["Hf", "1a", 0, 0, 0], ["Hf", "1b", 0.5, 0.5, 0.4795], ["Cu", "1a", 0, 0, 0.3105], ["Cu", "1a", 0, 0, 0.6485], ["Cu", "1b", 0.5, 0.5, 0.169], ["Ag", "1b", 0.5, 0.5, 0.8057]], "relaxed_in": "r²SCAN", "starting_structure": "a calculated one from the Open Quantum Materials Database"}, "ground_state": {"method": "r²SCAN", "program": "dft", "energy_above_hull_meV_per_atom": 93, "magnetic_order": "ferromagnetic"}, "notes_on_the_results": {"notes": ["The plasma frequency is 3.31 eV in the ab plane and 2.45 along c, with a root mean square of 3.05.", "The resistivity times λ is 18.7 × 10⁻¹⁶ Ω m² in the ab plane and 39.6 along c, with a harmonic mean of 22.7.", "The mean plasma frequency is 2.09 eV for the majority spin and 2.23 eV for the minority spin, which add in squares. In these sums the two spins have 0.20 and 0.17 states per eV and atom, with root-mean-square velocities of 3.64 and 4.25 × 10⁵ m/s. With one relaxation time, the current's spin polarisation is 6%, in favour of the minority spin.", "The remaining notes are on the crystal's structure and ground state.", "DFT often gives a metal weak moments that the real one lacks, so this one's may not be real."]}, "run_times": {"this_property": ["r²SCAN single point with band energies (6 atoms, 968 k-points, bands at 90 k-points, spin-polarised): 2.4 min on 4 vCPUs (AMD EPYC).", "r²SCAN single point with band energies, 4 runs (6 atoms, 968 k-points, spin-polarised): from 80 s (bands at 216 k-points) to 2.6 min (bands at 320 k-points) on 16 vCPUs, summing to 7.2 min.", "BoltzTraP2, band interpolation and Boltzmann transport, 3 runs (6 atoms, 8 bands): from 6 s (216 irreducible k-points) to 8 s (90 irreducible k-points) on 4 vCPUs (AMD EPYC), summing to 20 s.", "Together these used 2.1 vCPU-hours."]}}